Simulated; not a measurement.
{"formula": "Cs2AgNbSe4", "space_group": "Fddd", "property": "core-level binding energy in X-ray photoemission", "of": {"line": "Se 3d5/2"}, "method": {"name": "HSE06 without the valence electrons' spin–orbit coupling, with a core electron taken out of one atom in a supercell of 48 atoms, and the valence electrons relaxed (ΔSCF)", "program": "dft", "known_error": "In our tests without moments, this calculation in HSE06 put 15 measured lines of elements past Ti too low by 0.4 to 2.8 eV, so only differences between one element's crystals should be set against measurements."}, "notes": ["The hole leaves the supercell charged. The DFT code adds 0.39 eV for its periodic images, with the electrons' permittivity of 3.9 to 5.1 that it gives in r²SCAN.", "Counted from the valence band's top, an energy tells as much of that top as of the atom's charge, and a spectrum that is counted from the Fermi level would lie higher.", "The energies are the calculation's own, with no measured line to set their scale. In the supercell, the DFT code's search for a lower state of the electrons was off. Satellites, vibrations and surfaces are left out.", "The remaining notes are on the crystal's structure and ground state.", "r²SCAN+rVV10 puts Cu's and Ag's filled d levels too high, so such a compound's gap is typically 0.6 to 1.1 eV too narrow, and can close."], "structure": {"origin_choice": 2, "cell": {"a": 6.097, "b": 14.423, "c": 25.071}, "sites": [["Cs", "16g", 0.125, 0.125, 0.4442], ["Ag", "8a", 0.125, 0.125, 0.125], ["Nb", "8b", 0.125, 0.125, 0.625], ["Se", "32h", 0.0965, 0.2761, 0.9316]], "relaxed_in": "r²SCAN+rVV10", "starting_structure": "a measured one from the Crystallography Open Database"}, "values": {"binding_energy_from_the_valence_band_top_eV": 52.21, "counted_from": "the valence band's top"}, "ground_state": {"method": "r²SCAN+rVV10", "program": "dft", "energy_above_hull_meV_per_atom": 0, "magnetic_order": "none"}, "notes_on_the_results": {"notes": ["The same calculation in plain r²SCAN gives 53.52 eV. Part of that difference is the core's own, and alike in all of the element's crystals.", "The energies include +0.08 eV, by which a finer search of the k-points moves their zero in the ground state's own functional."]}, "run_times": {"this_property": ["HSE06 single point (16 atoms, 12 k-points): 24 s on 16 vCPUs (AMD EPYC).", "r²SCAN DFPT permittivity and Born charges with their ground state (16 atoms, 40 k-points, further k-points of its own for the field's response): 28 s on 16 vCPUs (AMD EPYC).", "pydefect, image-charge correction: 2 s on 4 vCPUs (AMD EPYC).", "HSE06 ΔSCF core-level binding energy from a ground state and a spin-polarised core-hole run (48 atoms, 4 k-points): 55 min on 32 vCPUs (Intel Xeon).", "r²SCAN+rVV10 single point (16 atoms, 12 k-points): 14 s on 4 vCPUs (AMD EPYC).", "r²SCAN single point (16 atoms, 12 k-points): 11 s on 4 vCPUs (AMD EPYC).", "r²SCAN ΔSCF core-level binding energy from a ground state and a spin-polarised core-hole run (48 atoms, 4 k-points): 2.5 min on 16 vCPUs (AMD EPYC).", "Together these used 30 vCPU-hours."]}}